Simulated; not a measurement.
{"formula": "BaIrAl2", "space_group": "R-3m", "property": "optical response and colour of a metal", "method": {"name": "r²SCAN", "program": "dft", "known_error": "In our tests on 21 metals, its reflectance near 633 nm missed the measured one by 4 percentage points in the median, but by 19 to 28 in copper, TiN and AuAl₂, and in an earlier test by 38 in VN."}, "notes": ["The spectrum is that of independent particles, without local fields or spin–orbit coupling. The free electrons' damping isn't calculated, but taken as 0.1 eV. The transitions between bands are smeared by 0.1 eV, and their lifetimes, which would smooth peaks and dips, are left out.", "A reflectance is a flat surface's at normal incidence, and the colour is that of its mirror reflection in daylight. They and ε are means over polarisations. The film is free-standing and has that mean ε, and the sunlight is AM1.5G. The sphere is far smaller than the wavelength, and a value for a range is a mean over photon energy.", "The lowest plasmon is taken as the first energy at which ε₁ rises through zero with an ε₂ under 2, or under 5 if that zero is sharp. The strongest peak of energy loss can lie far higher."], "structure": {"cell": {"a": 4.322, "c": 18.17}, "sites": [["Ba", "3a", 0, 0, 0], ["Ir", "3b", 0, 0, 0.5], ["Al", "6c", 0, 0, 0.1914]], "relaxed_in": "r²SCAN", "starting_structure": "a calculated one from the Alexandria database"}, "values": {"unscreened_plasma_energy_of_free_electrons_eV": 4.76, "least_unscreened_plasma_energy_over_polarisations_eV": 1.88, "polarisation_of_plasmon_and_onset": "across c", "lowest_plasmon_eV": 3.47, "interband_onset_eV": null, "width_of_clear_window_above_plasmon_eV": 0.0, "reflectance_percent": {"450 nm": 43, "550 nm": 47, "633 nm": 55, "650 nm": 55}, "permittivity_at_633_nm": {"ε1": -2.2, "ε2": 11}, "interband_ε2": {"0.5 eV": 12, "0.75 eV": 14, "1 eV": 12, "1.25 eV": 20, "1.5 eV": 13, "2 eV": 10, "3 eV": 5.6, "5 eV": 5.8}, "plasmonic_quality_−ε1/ε2_at_633_nm": 0.2, "colour_CIELAB": {"L*": 75, "a*": 5, "b*": 7, "C*": 9}, "sunlight_absorbed_by_an_opaque_piece_percent": 47, "daylight_through_a_10_nm_film_percent": 44, "width_of_hyperbolic_range_eV": 0.07, "absorption_of_a_small_sphere_in_water_um2_per_um3": {"400 to 700 nm": 27, "700 to 1350 nm": 5.4}, "mean_interband_ε2_from_800_to_2500_nm": 15}, "ground_state": {"method": "r²SCAN", "program": "dft", "energy_above_hull_meV_per_atom": 38, "magnetic_order": "none"}, "notes_on_the_results": {"notes": ["The free electrons' plasma energy is 4.76 eV (5.7 across c and 1.9 along c). The plasmon is given for light polarised across c, where the crystal conducts best. With the transitions between bands, the lowest plasmon lies at 3.47 eV, where that polarisation's ε₁ rises through zero and ε₂, with the free electrons' part, is 3.0. With such a loss a zero counts only if its width is under a fifth of its energy, and this one's width is 0.68 eV. By axis, the lowest plasmons are: 3.47 eV across c and none under 8 eV (a zero at 0.55 eV is too damped) along c.", "Up to 8 eV, the mean ε₂ of the transitions between bands has local peaks of 20 at 1.3 eV and 7.0 at 4.2 eV. For light polarised across c, the ε₂ of the transitions between bands is already over 1 at 0.3 eV, the lowest energy that is looked at, so no onset is given. It is over 1 at the plasmon, so no clear window, in which it would stay under 1, opens there.", "At 633 nm, by axis, ε is −8.1 + 11i across c and 9.7 + 11i along c. Depending on the polarisation, it reflects 63% across c and 38% along c, a contrast of 25 points.", "Between 0.5 and 5 eV, a small sphere of it in water absorbs with its most prominent peak at 3.28 eV, where its cross-section for each volume is 69 μm² per μm³ and ε is −2.4 + 3.2i for the polarisation that absorbs most. The sphere's plasmon needs ε₁ near −3.5 and a small ε₂.", "From 0.86 eV to 0.93 eV the crystal is hyperbolic: ε₁ is negative for one polarisation and positive for another, and in both larger in size than ε₂. The loss matters least at 0.90 eV, where ε is −23 + 19i across c and 5.6 + 4.8i along c. Its lower end is set by the positive ε₁, and just beyond it ε is 5.2 + 5.3i along c. Its upper end is set by the negative ε₁, and just beyond it ε is −18 + 19i across c.", "The remaining notes are on the crystal's structure and ground state.", "The crystal lies 38 meV per atom above another structure of this formula, one built by analogy with a form of BaIrIn₂, in space group Cmcm."]}, "run_times": {"this_property": ["r²SCAN single point with independent-particle optics (4 atoms, 700 k-points, 175-point k-mesh for the optics, 56 bands, k·p interpolation between the k-points): 26 s on 4 vCPUs (AMD EPYC)."]}}